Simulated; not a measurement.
{"formula": "AlRhNpO6", "space_group": "P4_2nm", "property": "electric field gradients and quadrupole couplings", "method": {"name": "r²SCAN+U (U = 1 eV on Np)", "program": "dft", "known_error": "In our tests on 74 crystals, none a known magnet or with a U, 83 quadrupole couplings lay typically 10% from the measured ones, but small ones can be far off, and in four salts with nearly degenerate d orbitals Fe's Mössbauer splittings were mostly 1.6 to 3 times too large."}, "notes": ["The gradients are for atoms at rest. Vzz is the tensor's principal value of largest size. A coupling is the size of eQVzz/h, for the isotope's tabulated quadrupole moment Q (Stone, IAEA, INDC(NDS)-0833, 2021). A site's number counts its element's sites in the structure's order.", "Spin–orbit coupling is left out, which can move the gradients at and beside Np. In our tests it moved some heavy elements' by next to nothing, and Bi's in Bi₂Se₃ by over half.", "The gradients are those of the magnetic state, whose order, uneven filling of the orbitals or slight distortion can give a site a gradient or an asymmetry that the structure's symmetry forbids. Where it makes a site's atoms differ, the largest is given. An NQR line leaves out the hyperfine field of that order, which would split it.", "The remaining notes are on the crystal's structure and ground state.", "The ground state's moments on neptunium are the spins alone, without the orbital moments that spin–orbit coupling brings. The real moments on neptunium, and their order, may be quite different, or they may vanish.", "r²SCAN+U can choose the wrong magnetic order, or give one to a crystal that really has none."], "caution": "Some of these results are doubtful; see the notes after them.", "structure": {"cell": {"a": 4.672, "c": 9.162}, "sites": [["Al", "2a", 0, 0, 0], ["Rh", "2a", 0, 0, 0.3336], ["Np", "2a", 0, 0, 0.6641], ["O", "4c", 0.1837, 0.1837, 0.158], ["O", "4c", 0.1932, 0.1932, 0.8424], ["O", "4c", 0.2084, 0.2084, 0.4967]], "relaxed_in": "r²SCAN+U (U = 1 eV on Np)", "starting_structure": "a calculated one from the Alexandria database"}, "values": {"sites": {"Al": {"Vzz_1e21_V_per_m2": -0.68, "asymmetry": 0.32, "Vzz_axis": "along c", "isotope": "27Al", "quadrupole_coupling_size_MHz": 2.43, "highest_NQR_line_MHz": 0.713}, "Rh": {"Vzz_1e21_V_per_m2": 3.63, "asymmetry": 0.41}, "Np": {"Vzz_1e21_V_per_m2": null}, "O1": {"Vzz_1e21_V_per_m2": 6.83, "asymmetry": 0.97, "isotope": "17O", "quadrupole_coupling_size_MHz": 4.23, "highest_NQR_line_MHz": 1.12}, "O2": {"Vzz_1e21_V_per_m2": 7.24, "asymmetry": 0.97, "isotope": "17O", "quadrupole_coupling_size_MHz": 4.48, "highest_NQR_line_MHz": 1.19}, "O3": {"Vzz_1e21_V_per_m2": -8.08, "asymmetry": 0.74, "isotope": "17O", "quadrupole_coupling_size_MHz": 5.0, "highest_NQR_line_MHz": 1.38}}}, "ground_state": {"method": "r²SCAN+U", "program": "dft", "energy_above_hull_meV_per_atom": 69, "magnetic_order": "antiferromagnetic"}, "notes_on_the_results": {"notes": ["In 10²¹ V/m², Vzz comes out as +37.1 (asymmetry 0.36) at Np. That isn't given as a value, since the f shell may be partly filled, and this calculation can't be relied on for which of its orbitals are filled.", "By Löwdin's projections, Al's p orbital along the axis of Vzz holds 0.44 electrons, and the two across it 0.42 each on average. These counts move charge from anions to cations, so they compare only between sites with like neighbours, and to about 0.03 electron. In our tests an imbalance of under 0.2 electron followed the gradient poorly.", "Where the asymmetry is near 1, Vzz's sign and axis say little.", "The remaining notes are on the crystal's structure and ground state.", "The electrons with a U may settle in several states, and this is the lowest that a search found in this cell."]}, "run_times": {"this_property": ["r²SCAN+U single point with electric field gradients (36 atoms, 96 k-points, spin-polarised): 1.8 min on 16 vCPUs (Intel Xeon).", "r²SCAN+U single point (36 atoms, 96 k-points, spin-polarised): 2.5 min on 16 vCPUs (Intel Xeon).", "Together these used 69 vCPU-minutes."]}}